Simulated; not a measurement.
{"formula": "TiV4Mo", "space_group": "P2_1/m", "property": "orbital make-up of the electronic states", "method": {"name": "r²SCAN, with Löwdin's projections of the states", "program": "our DFT code", "known_error": "In our tests on 61 crystals, our DFT code and VASP agreed within 0.05 eV on a centre and 1 point on a share nine times in ten, but another choice of orbitals often changes a share by 10 to 60% of itself, and typically moves a centre by 0.1 eV, or by 0.3 for an early metal's d and 0.7 for a metal's p."}, "notes": ["Our DFT code projects the states on free atoms' orbitals, made orthogonal by Löwdin's method, and our own script averages over energy, so counts and shares are approximate.", "A shell's centre is the mean energy of the middle 80% of its filled states, over all its element's atoms, and its marks are the means around their 10% and 90% points. Its count includes its share of the bonds, so a formally empty shell has one too.", "Energies are from the Fermi level, and states are counted down to −17 eV. A shell may have gaps between its marks, so its centre is a mean and needn't be a level. Weight in a distant band can pull a mark far out, and the centre too.", "Densities of states are of both spins, and are converged to about 5%, except beside narrow peaks and in dips. Those at the Fermi level are averaged over about 0.1 eV, so beside a steep edge they take in its tail.", "The rest of the states lies in shells that aren't named, such as most elements' outer s, or in no orbital, as between the atoms. Most metals' empty p shells aren't projected on, so their neighbours' counts and shares take in part of that weight.", "The remaining notes are on the crystal's structure and ground state.", "r²SCAN can give a metal moments that are too large, or that the real one lacks, and can choose the wrong order.", "r²SCAN's large moments on V made several metals' volumes over 5% too large in our tests."], "structure": {"cell": {"a": 5.407, "b": 4.328, "c": 7.957, "beta": 109.5}, "sites": [["Ti", "2e", 0.1267, 0.25, 0.2546], ["V", "2e", 0.1165, 0.25, 0.918], ["V", "2e", 0.1345, 0.25, 0.5915], ["V", "2e", 0.6289, 0.25, 0.5743], ["V", "2e", 0.6186, 0.25, 0.917], ["Mo", "2e", 0.6237, 0.25, 0.2472]], "relaxed_in": "r²SCAN", "starting_structure": "a calculated one from the Alexandria database"}, "values": {"filled_shells": {"Ti 3d": {"electrons_per_atom": 3.0, "centre_eV": -1.57, "lower_mark_eV": -3.2, "upper_mark_eV": -0.4}, "V 3d": {"electrons_per_atom": 3.9, "centre_eV": -1.59, "lower_mark_eV": -3.1, "upper_mark_eV": -0.5}, "Mo 4d": {"electrons_per_atom": 5.5, "centre_eV": -2.15, "lower_mark_eV": -3.5, "upper_mark_eV": -0.8}}, "states_at_the_fermi_level_per_eV_per_atom": 0.75, "mean_states_per_eV_per_atom_in_ranges_from_the_fermi_level": {"−1.5 to 0 eV": 1.37, "−0.3 to 0 eV": 0.88, "0 to 0.3 eV": 0.89, "0 to 1.5 eV": 0.88}, "shares_at_the_fermi_level_percent": {"V 3d": 57, "Ti 3d": 17, "Mo 4d": 9, "the rest": 17}, "states_at_the_fermi_level_per_eV_per_atom_of_its_element": {"Ti 3d": 0.78, "V 3d": 0.64, "Mo 4d": 0.39}}, "ground_state": {"method": "r²SCAN", "program": "our DFT code", "energy_above_hull_meV_per_atom": 14, "magnetic_order": "antiferromagnetic"}, "notes_on_the_results": {"notes": ["Within 1.5 eV of the Fermi level the density of states, per eV and atom and averaged over about 0.1 eV, is highest (1.71) at −1.00 eV. It stays above half of that from −2.08 to −0.12 eV, which reaches beyond those 1.5 eV. Within 1.5 eV of the Fermi level it is lowest (0.50) at +0.90 eV."]}, "run_times": {"this_property": ["Our DFT code, r²SCAN single point with density of states (12 atoms, 280 k-points, 1,755-point k-mesh for the density of states, spin-polarised): 2.9 min on 16 vCPUs (AMD EPYC)."]}}